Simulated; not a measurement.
{"formula": "Sr2SnVO6", "space_group": "P2_1/c", "property": "infrared spectrum", "method": {"name": "r²SCAN+U (U = 1 eV on V), from the harmonic vibrations at Γ and the Born charges, with those charges from Berry phases, and with the electronic permittivity in HSE06", "program": "dft", "known_error": "In our tests of r²SCAN on 200 measured infrared and Raman lines of 41 crystals, half of the frequencies were within 1.6% and nine in ten within 7%, soft ones worst, but no intensity was compared with a measurement; none of those tests was on a magnet."}, "notes": ["In our tests HSE06's electronic permittivity was 5% below the measured one in MnO, and 7 to 25% below PBEsol+U's in four oxides.", "By symmetry, the optical modes are 12Ag + 12Bg, seen in Raman spectra alone; and 17Au + 16Bu, seen in infrared spectra alone.", "Only a few kinds of bond are examined in naming a mode's motion, so it may also stretch others.", "The lines are at their harmonic, transverse frequencies. Stability away from Γ wasn't calculated. Intensities are areas, averaged over directions and for a mole of the formula as it's written. A relative one has the largest as 100, and is null where symmetry forbids the line. Brackets give the direction of the field that is absorbed. Only the main shares of the kinetic energy are given.", "The values leave out spin–orbit coupling.", "The remaining notes are on the crystal's structure and ground state.", "r²SCAN+U can choose the wrong magnetic order, or give one to a crystal that really has none.", "A U can give moments to a compound with one d electron that really has none, as it does the metal SrVO₃, and VO₂, whose ions really pair."], "caution": "Some of these results are doubtful; see the notes after them.", "values": {"infrared_active_lines": 33, "strongest_line_cm-1": 271, "its_intensity_km_per_mol": 1302, "total_intensity_km_per_mol": 12121, "highest_polar_longitudinal_frequency_cm-1": 782, "lines": [{"frequency_cm-1": 54, "symmetry": "Ag", "relative_intensity": null, "raman_active": true, "kinetic_energy": "O 57%, Sr 43%"}, {"frequency_cm-1": 69, "symmetry": "Bg", "relative_intensity": null, "raman_active": true, "kinetic_energy": "O 97%"}, {"frequency_cm-1": 86, "symmetry": "Bg", "relative_intensity": null, "raman_active": true, "kinetic_energy": "O 92%"}, {"frequency_cm-1": 96, "symmetry": "Au (∥ b)", "relative_intensity": 2, "raman_active": false, "kinetic_energy": "Sr 82%"}, {"frequency_cm-1": 103, "symmetry": "Bu (⊥ b)", "relative_intensity": 0, "raman_active": false, "kinetic_energy": "Sr 81%"}, {"frequency_cm-1": 119, "symmetry": "Au (∥ b)", "relative_intensity": 7, "raman_active": false, "kinetic_energy": "Sr 86%"}, {"frequency_cm-1": 119, "symmetry": "Ag", "relative_intensity": null, "raman_active": true, "kinetic_energy": "Sr 59%, O 41%"}, {"frequency_cm-1": 120, "symmetry": "Bg", "relative_intensity": null, "raman_active": true, "kinetic_energy": "Sr 98%"}, {"frequency_cm-1": 139, "symmetry": "Au (∥ b)", "relative_intensity": 32, "raman_active": false, "kinetic_energy": "Sr 34%, Sn 31%, O 25%"}, {"frequency_cm-1": 140, "symmetry": "Bu (⊥ b)", "relative_intensity": 7, "raman_active": false, "kinetic_energy": "Sn 50%, V 25%, O 15%"}, {"frequency_cm-1": 141, "symmetry": "Bg", "relative_intensity": null, "raman_active": true, "kinetic_energy": "Sr 94%"}, {"frequency_cm-1": 141, "symmetry": "Ag", "relative_intensity": null, "raman_active": true, "kinetic_energy": "Sr 99%"}, {"frequency_cm-1": 147, "symmetry": "Au (∥ b)", "relative_intensity": 0, "raman_active": false, "kinetic_energy": "Sn 36%, Sr 35%, V 20%"}, {"frequency_cm-1": 150, "symmetry": "Bu (⊥ b)", "relative_intensity": 27, "raman_active": false, "kinetic_energy": "Sr 57%, O 23%"}, {"frequency_cm-1": 160, "symmetry": "Ag", "relative_intensity": null, "raman_active": true, "kinetic_energy": "Sr 86%"}, {"frequency_cm-1": 165, "symmetry": "Bu (⊥ b)", "relative_intensity": 19, "raman_active": false, "kinetic_energy": "Sr 59%, Sn 19%, O 16%"}, {"frequency_cm-1": 168, "symmetry": "Bg", "relative_intensity": null, "raman_active": true, "kinetic_energy": "Sr 90%"}, {"frequency_cm-1": 178, "symmetry": "Au (∥ b)", "relative_intensity": 0, "raman_active": false, "kinetic_energy": "Sn 67%, V 23%"}, {"frequency_cm-1": 188, "symmetry": "Ag", "relative_intensity": null, "raman_active": true, "kinetic_energy": "O 87%"}, {"frequency_cm-1": 215, "symmetry": "Au (∥ b)", "relative_intensity": 30, "raman_active": false, "kinetic_energy": "O 63%, V 21%"}, {"frequency_cm-1": 224, "symmetry": "Bu (⊥ b)", "relative_intensity": 2, "raman_active": false, "kinetic_energy": "O 76%, V 17%"}, {"frequency_cm-1": 229, "symmetry": "Bu (⊥ b)", "relative_intensity": 80, "raman_active": false, "kinetic_energy": "O 71%, Sn 22%"}, {"frequency_cm-1": 233, "symmetry": "Au (∥ b)", "relative_intensity": 44, "raman_active": false, "kinetic_energy": "O 63%, Sn 25%"}, {"frequency_cm-1": 242, "symmetry": "Au (∥ b)", "relative_intensity": 33, "raman_active": false, "kinetic_energy": "O 95%"}, {"frequency_cm-1": 254, "symmetry": "Ag", "relative_intensity": null, "raman_active": true, "kinetic_energy": "O 100%"}, {"frequency_cm-1": 262, "symmetry": "Au (∥ b)", "relative_intensity": 0, "raman_active": false, "kinetic_energy": "O 69%, V 15%, Sn 15%"}, {"frequency_cm-1": 266, "symmetry": "Bu (⊥ b)", "relative_intensity": 49, "raman_active": false, "kinetic_energy": "O 75%, Sn 22%"}, {"frequency_cm-1": 271, "symmetry": "Bu (⊥ b)", "relative_intensity": 100, "raman_active": false, "kinetic_energy": "O 63%, Sn 32%"}, {"frequency_cm-1": 290, "symmetry": "Au (∥ b)", "relative_intensity": 7, "raman_active": false, "kinetic_energy": "O 57%, V 28%"}, {"frequency_cm-1": 298, "symmetry": "Ag", "relative_intensity": null, "raman_active": true, "kinetic_energy": "O 100%"}, {"frequency_cm-1": 299, "symmetry": "Au (∥ b)", "relative_intensity": 23, "raman_active": false, "kinetic_energy": "O 78%, Sn 17%"}, {"frequency_cm-1": 300, "symmetry": "Bg", "relative_intensity": null, "raman_active": true, "kinetic_energy": "O 96%"}, {"frequency_cm-1": 306, "symmetry": "Bu (⊥ b)", "relative_intensity": 35, "raman_active": false, "kinetic_energy": "O 83%"}, {"frequency_cm-1": 319, "symmetry": "Bu (⊥ b)", "relative_intensity": 0, "raman_active": false, "kinetic_energy": "O 88%"}, {"frequency_cm-1": 321, "symmetry": "Bg", "relative_intensity": null, "raman_active": true, "kinetic_energy": "O 99%"}, {"frequency_cm-1": 348, "symmetry": "Bu (⊥ b)", "relative_intensity": 45, "raman_active": false, "kinetic_energy": "V 74%, Sn 16%"}, {"frequency_cm-1": 360, "symmetry": "Au (∥ b)", "relative_intensity": 28, "raman_active": false, "kinetic_energy": "V 77%, Sn 19%"}, {"frequency_cm-1": 367, "symmetry": "Bu (⊥ b)", "relative_intensity": 43, "raman_active": false, "kinetic_energy": "V 73%, Sn 17%"}, {"frequency_cm-1": 390, "symmetry": "Bg", "relative_intensity": null, "raman_active": true, "kinetic_energy": "O 99%"}, {"frequency_cm-1": 406, "symmetry": "Ag", "relative_intensity": null, "raman_active": true, "kinetic_energy": "O 100%"}, {"frequency_cm-1": 407, "symmetry": "Bu (⊥ b)", "relative_intensity": 0, "raman_active": false, "kinetic_energy": "V 49%, O 33%"}, {"frequency_cm-1": 409, "symmetry": "Ag", "relative_intensity": null, "raman_active": true, "kinetic_energy": "O 100%"}, {"frequency_cm-1": 423, "symmetry": "Au (∥ b)", "relative_intensity": 0, "raman_active": false, "kinetic_energy": "O 45%, V 40%"}, {"frequency_cm-1": 435, "symmetry": "Bg", "relative_intensity": null, "raman_active": true, "kinetic_energy": "O 100%"}, {"frequency_cm-1": 484, "symmetry": "Au (∥ b)", "relative_intensity": 0, "raman_active": false, "kinetic_energy": "O 62%, V 30%"}, {"frequency_cm-1": 501, "symmetry": "Ag", "relative_intensity": null, "raman_active": true, "kinetic_energy": "O 100%", "motion": "stretches V–O"}, {"frequency_cm-1": 510, "symmetry": "Bg", "relative_intensity": null, "raman_active": true, "kinetic_energy": "O 100%", "motion": "stretches V–O"}, {"frequency_cm-1": 548, "symmetry": "Ag", "relative_intensity": null, "raman_active": true, "kinetic_energy": "O 100%", "motion": "stretches V–O"}, {"frequency_cm-1": 554, "symmetry": "Au (∥ b)", "relative_intensity": 67, "raman_active": false, "kinetic_energy": "O 97%", "motion": "stretches V–O"}, {"frequency_cm-1": 555, "symmetry": "Bu (⊥ b)", "relative_intensity": 34, "raman_active": false, "kinetic_energy": "O 97%", "motion": "stretches V–O"}, {"frequency_cm-1": 577, "symmetry": "Au (∥ b)", "relative_intensity": 2, "raman_active": false, "kinetic_energy": "O 95%", "motion": "stretches V–O"}, {"frequency_cm-1": 597, "symmetry": "Bu (⊥ b)", "relative_intensity": 95, "raman_active": false, "kinetic_energy": "O 96%", "motion": "stretches V–O"}, {"frequency_cm-1": 622, "symmetry": "Au (∥ b)", "relative_intensity": 45, "raman_active": false, "kinetic_energy": "O 95%", "motion": "stretches V–O"}, {"frequency_cm-1": 625, "symmetry": "Bu (⊥ b)", "relative_intensity": 71, "raman_active": false, "kinetic_energy": "O 95%", "motion": "stretches V–O"}, {"frequency_cm-1": 706, "symmetry": "Bg", "relative_intensity": null, "raman_active": true, "kinetic_energy": "O 99%", "motion": "stretches V–O"}, {"frequency_cm-1": 774, "symmetry": "Bg", "relative_intensity": null, "raman_active": true, "kinetic_energy": "O 100%", "motion": "stretches V–O"}, {"frequency_cm-1": 797, "symmetry": "Ag", "relative_intensity": null, "raman_active": true, "kinetic_energy": "O 100%", "motion": "stretches V–O"}]}, "structure": {"cell": {"a": 5.597, "b": 5.574, "c": 9.701, "beta": 124.97}, "sites": [["Sr", "4e", 0.2533, 0.0103, 0.7509], ["Sn", "2a", 0, 0, 0], ["V", "2d", 0.5, 0, 0.5], ["O", "4e", 0.2036, 0.0047, 0.2539], ["O", "4e", 0.2735, 0.723, 0.0237], ["O", "4e", 0.2977, 0.2382, 0.0285]], "relaxed_in": "r²SCAN+U (U = 1 eV on V)", "starting_structure": "a calculated one from the Alexandria database"}, "ground_state": {"method": "r²SCAN+U", "program": "dft", "energy_above_hull_meV_per_atom": 49, "magnetic_order": "ferromagnetic"}, "notes_on_the_results": {"notes": ["The second strongest line, at 597 cm⁻¹, is 95% as strong as the strongest, so a small error could make them change places.", "The Born charges, as means over directions and each element's atoms, are 2.52 for Sr, 5.16 for Sn, 5.68 for V and −2.65 for O. A line's dipole needn't follow from the mean Born charges, since their principal values run from −4.77 to −1.75 for O."]}, "run_times": {"this_property": ["r²SCAN+U finite-difference Γ-point phonons with their ground state (20 atoms, 96 k-points, spin-polarised): 23 min on 16 vCPUs (Intel Xeon).", "r²SCAN+U single point with Berry-phase polarisation, 31 runs (20 atoms, 245 k-points, spin-polarised): 37 s to 2.7 min each on 16 vCPUs, summing to 62 min.", "HSE06 single point (20 atoms, 36 k-points, spin-polarised): 10 min on 16 vCPUs (Intel Xeon).", "HSE06 DFPT permittivity and Born charges with their ground state (20 atoms, 36 k-points, further k-points of its own for the field's response, spin-polarised): 11 min on 32 vCPUs (Intel Xeon).", "Together these used 31 vCPU-hours."]}}